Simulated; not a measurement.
{"property": "formation energy and charge levels of a defect in a 2D semiconductor or insulator", "host": "monolayer GeS (puckered)", "formula": "GeS", "defect": "B on a site of S", "symbol": "B_S", "series": ["Atoms on a site of S, in monolayer GeS, with what is put in changing", "Monolayers with B on the site of an anion, with the host changing"], "method": "Plane-wave PAW DFT in our DFT code, on a free-standing monolayer that repeats only in its plane, with no symmetry and no vibrations. r²SCAN+rVV10 made 87 rough relaxations in a cell of 48 sites at one k-point, from different sites, remade bonds, random moves and net spins, and from the lowest neutral shapes among 120 relaxations in a learned potential. The search had no starts from the learned potential PET-MAD. In 3,051 other cases its starts gave a neutral form over 0.1 eV (4% of a typical gap) below the other first starts' in 1.0%, and such a form of another defect in 2.4%. That test covered only neutral states. r²SCAN+rVV10 relaxed the lowest few at each charge in the main cell of 100 sites at Γ, and HSE06, which has no dispersion here, relaxed the lowest few of those, and each charge's shape at the next. r²SCAN+rVV10 also tried HSE06's lowest. rev-vdW-DF2 relaxed only r²SCAN+rVV10's lowest, or failing that HSE06's. Each of these three functionals has its own lattice, which is held. Forces were brought under 0.025 eV/Å. The charges from −2 to +2 were tried. The screened hybrid is a single point on HSE06's structure. It is r²SCAN with a share of exact exchange that follows the sheet's calculated screening, from 12% at short range to 100% at long range. Spin–orbit coupling is only in the values that name it, which are single points with any moment along the normal. Each listed charge's lowest state in the main cell was tested by our DFT code's search for lower electronic states. A charged cell is corrected to a lone defect by our own form of the dielectric-slab correction (after Komsa and others, Phys. Rev. X 4, 031044), with r²SCAN+rVV10's static polarisabilities and the far atoms' potentials.", "lab_check_and_known_error": "This kind missed its lab check for levels, sites and ionisation energies, and passed it for the type of doping. The levels were measured by tunnelling in Mo and W dichalcogenides on substrates, while these sheets are free, and are themselves uncertain by 0.1 to 0.35 eV. With spin–orbit shifts added, HSE06's one-electron levels missed 21 measured depths by 0.30 eV on average (14% of the gap, against a mark of 10%), mostly by being shallower, and ordered 87% of clearly different pairs rightly. Its charge transition levels missed 12 by 0.29 eV (15%), the screened hybrid's by 0.27 (14%), and both ordered only 55% rightly. HSE06 had the measured type of doping in 24 of 26 cases, and the site, shape or spin in 10 of 14, some of them measured on thicker crystals, and two hosts' ionisation energies missed by 3% on average. Before doubtful measurements were set aside those were 25 of 29, 10 of 15 and, for three hosts, 6%. No formation energy was checked against a measurement. In r²SCAN+rVV10, and mostly in Mo and W dichalcogenides, a cell about twice as large moved formation energies and levels by 0.02 eV on average (under 1% of the mean energy or gap), though a shallow carrier's can move by 0.2. In that functional VASP repeated 49 formation energies to 0.02 eV on average (0.7% of their mean size), and 99 levels to under 0.01 eV (0.3% of the gap). In 59 cases from across this kind, a search with three times the starts found an HSE06 state that was over 0.1 eV lower (4% of a typical gap) at 10 of 195 charges, by up to 0.85 eV, though at none in a Mo or W dichalcogenide.", "definitions": "A defect counts as named while its guests stay near their sites and no other atom leaves its own by most of a bond. Other defects of the same atoms, such as swaps, weren't searched in full. Charge transition levels are thermodynamic, between the lowest shapes and spins found at each charge, and include the weakly screened energy of charging a sheet in vacuum. Of the band gaps, only the screened hybrid's and G₀W₀'s have that energy too, so a level just beyond another method's edge (a negative depth) can be inside a free sheet's gap. The screened hybrid's depths can be a few tenths of an eV too large, as its gap is mostly wider than G₀W₀'s and lacks spin–orbit coupling. A substrate or a dielectric would narrow the gap, and make donors and acceptors shallower. A carrier spreads over the cell if its mean weight on the outer half of the atoms is over 60% of that on all. A charge that is only such a carrier isn't counted, and a method that doesn't hold a charge has no value for its levels. A defect that is positive at mid-gap acts as a donor, and one that is negative as an acceptor, while a neutral one may still be a deep trap. There two charges are given where a level lies within 0.1 eV, and a neutral defect's spread carrier counts as given up. The screening length is 2π times the in-plane polarisability. One-electron levels are Kohn–Sham eigenvalues above that method's valence band, aligned by the far atoms with no charge correction. They're among the ten bands on either side of the last filled one, less those that spread over the cell. Without spin or spin–orbit coupling each holds two electrons. HSE06's solid reservoirs have r²SCAN+rVV10's cells, which are scaled to its own minimum unless they hold layers, chains or molecules. In a limit that is rich in one of the host's elements, the monolayer sets the other's, and no further compound is considered. A method in which the monolayer is unstable against its elements has no such limits. Heights count from the bent sheet, and nearest atoms are in Å from the defect's middle, with z along the normal. Moments are Hirshfeld's. A small v is a vacancy.", "notes": ["In HSE06 and r²SCAN+rVV10 neutral B_S is metastable, since the same atoms are lower as another defect, which is described at the end. No barrier between them was calculated, and no other neutral value is of that form.", "B_S(+2) fits the model of its charge poorly, so its correction is less sure.", "B_S(+1) bends or strains the whole cell, so its energy depends on the cell's size.", "B_S(-2) is counted, in r²SCAN+rVV10 and the runs that start from it, with another shape. There: One Ge lies 0.15 Å inwards and 1.14 Å sideways from a site of Ge, with 1 B at 2.18 Å and 2 S at 2.38 and 2.59 Å. From it, that site's other neighbours are 1 S at 3.56 Å. One B lies 0.23 Å inwards and 0.21 Å sideways from a site of S, with 4 Ge at 2.07, 2.13, 2.16 and 2.18 Å. Those two sites are 3.50 Å apart. The sheet bends by 0.3 Å across the cell.", "B_S(-2) ended with another shape in rev-vdW-DF2 than it started with."], "host_values": {"lattice_constants_Å": {"HSE06": [3.543, 4.653], "r²SCAN+rVV10": [3.533, 4.606], "rev-vdW-DF2": [3.67, 4.376]}, "bonds_in_HSE06_Å": {"Ge–S": [2.4, 2.41]}, "band_gap_eV": {"HSE06": 2.46, "screened hybrid": 3.46, "r²SCAN+rVV10": 1.98, "rev-vdW-DF2": 1.65, "r²SCAN+rVV10 with spin–orbit coupling": 1.96, "G₀W₀ from r²SCAN, on HSE06's structure": 3.44}, "valence_band_from_the_vacuum_eV": {"HSE06": -5.59, "screened hybrid": -6.14, "r²SCAN+rVV10": -5.34, "rev-vdW-DF2": -5.16, "r²SCAN+rVV10 with spin–orbit coupling": -5.34}, "static_screening_length_in_r²SCAN+rVV10_Å": 34.8, "carriers_trapped_by_the_perfect_sheet": {"about": "In the same cells and methods, the sheet with no defect was searched for a pair of holes or of electrons that traps itself, from joined atoms and broken bonds, and in HSE06 for a single carrier, from a few distortions. A positive depth means that they are lower trapped than in the band, and a negative one that the state is metastable. No barrier to trapping was calculated, and none of this was checked against a measurement.", "states": [{"carriers": "an electron", "structure_in_HSE06": "No bond is made or broken. The sheet bends by 0.1 Å across the cell. The largest moment is 0.28 μB, on Ge.", "transition": "(0/-1)", "below_the_conduction_band_eV": {"HSE06": -0.33, "screened hybrid": 0.19}}, {"carriers": "two electrons", "structure_in_HSE06": "One S lies 0.87 Å outwards and 0.64 Å sideways from a site of S, with 2 Ge at 2.31 Å. From it, that site's other neighbours are 1 Ge at 3.06 Å. Of the host's atoms, these have drawn apart: Ge–S from 2.41 to 3.12 Å and Ge–S from 2.41 to 3.13 Å. The sheet bends by 0.4 Å across the cell.", "transition": "(0/-2)", "below_the_conduction_band_eV": {"HSE06": -0.29, "screened hybrid": 0.2, "r²SCAN+rVV10": -0.5}}, {"carriers": "a hole", "structure_in_HSE06": "No bond is made or broken. The sheet bends by 0.2 Å across the cell. The largest moment is 0.40 μB, on Ge.", "transition": "(+1/0)", "above_the_valence_band_eV": {"HSE06": -0.45, "screened hybrid": 0.01}}, {"carriers": "two holes", "structure_in_HSE06": "One S lies 0.40 Å outwards and 1.13 Å sideways from a site of S, with 3 Ge at 2.27, 2.50 and 2.58 Å. From it, that site's other neighbours are 1 Ge at 4.03 Å. The sheet bends by 0.5 Å across the cell.", "transition": "(+2/0)", "above_the_valence_band_eV": {"HSE06": -0.61, "screened hybrid": -0.24, "r²SCAN+rVV10": -0.97}}]}, "formation_energy_eV_per_formula_unit": {"HSE06": -0.44, "r²SCAN+rVV10": -0.32, "rev-vdW-DF2": -0.46}}, "formation_energy_when_neutral_eV": {"caution": "Some of these results are doubtful; see the notes after them.", "from α-B and α-S": {"HSE06": 3.37, "r²SCAN+rVV10": 3.46, "rev-vdW-DF2": 3.65}, "on the two limits": "They are lower bounds, since a guest's own compounds with the host's elements may form first, which can raise them by several eV.", "Ge-rich, with B from α-B": {"HSE06": 2.93, "r²SCAN+rVV10": 3.14, "rev-vdW-DF2": 3.19}, "S-rich, with B from α-B": {"HSE06": 3.37, "r²SCAN+rVV10": 3.46, "rev-vdW-DF2": 3.65}, "notes_on_the_results": {"caution": ["At the charge 0 the same atoms were 0.4 eV lower as another defect, in HSE06, which isn't counted."]}}, "charge_with_the_Fermi_level_at_mid_gap": {"HSE06": "0 or -1", "screened hybrid": "0 or -1", "r²SCAN+rVV10": "0 or -1", "rev-vdW-DF2": "0 or -1"}, "charges_stable_within_the_gap": {"HSE06": [1, 0, -1], "screened hybrid": [1, 0, -1]}, "charge_transition_levels": [{"transition": "(+2/+1)", "from_the_vacuum_eV": {"HSE06": -6.17, "screened hybrid": -6.17, "r²SCAN+rVV10": -6.15, "rev-vdW-DF2": -5.91, "r²SCAN+rVV10 with spin–orbit coupling": -6.15}, "above_the_valence_band_eV": {"HSE06": -0.58, "screened hybrid": -0.03, "r²SCAN+rVV10": -0.81, "rev-vdW-DF2": -0.75, "r²SCAN+rVV10 with spin–orbit coupling": -0.82}, "below_the_conduction_band_eV": {"HSE06": 3.04, "screened hybrid": 3.49, "r²SCAN+rVV10": 2.79, "rev-vdW-DF2": 2.41, "r²SCAN+rVV10 with spin–orbit coupling": 2.77}, "notes_on_the_results": {"caution": ["In HSE06 and the screened hybrid the perfect sheet's own level for trapped holes is deeper than this one or within 0.2 eV of it, so in this step the defect holds them little better, if at all."]}}, {"transition": "(+1/0)", "caution": "Some of these results are doubtful; see the notes after them.", "from_the_vacuum_eV": {"HSE06": -5.21, "screened hybrid": -5.41, "r²SCAN+rVV10": -5.3, "rev-vdW-DF2": -5.01, "r²SCAN+rVV10 with spin–orbit coupling": -5.3}, "above_the_valence_band_eV": {"HSE06": 0.38, "screened hybrid": 0.73, "r²SCAN+rVV10": 0.04, "rev-vdW-DF2": 0.14, "r²SCAN+rVV10 with spin–orbit coupling": 0.04}, "below_the_conduction_band_eV": {"HSE06": 2.08, "screened hybrid": 2.73, "r²SCAN+rVV10": 1.94, "rev-vdW-DF2": 1.51, "r²SCAN+rVV10 with spin–orbit coupling": 1.92}, "notes_on_the_results": {"caution": ["At the charge 0 the same atoms were 0.4 eV lower as another defect, in HSE06, which isn't counted."]}}, {"transition": "(0/-1)", "caution": "Some of these results are doubtful; see the notes after them.", "from_the_vacuum_eV": {"HSE06": -4.31, "screened hybrid": -4.39, "r²SCAN+rVV10": -4.34, "rev-vdW-DF2": -4.27, "r²SCAN+rVV10 with spin–orbit coupling": -4.34}, "above_the_valence_band_eV": {"HSE06": 1.28, "screened hybrid": 1.75, "r²SCAN+rVV10": 1.0, "rev-vdW-DF2": 0.89, "r²SCAN+rVV10 with spin–orbit coupling": 1.0}, "below_the_conduction_band_eV": {"HSE06": 1.18, "screened hybrid": 1.71, "r²SCAN+rVV10": 0.98, "rev-vdW-DF2": 0.77, "r²SCAN+rVV10 with spin–orbit coupling": 0.96}, "notes_on_the_results": {"caution": ["At the charge 0 the same atoms were 0.4 eV lower as another defect, in HSE06, which isn't counted."]}}, {"transition": "(-1/-2)", "from_the_vacuum_eV": {"HSE06": -2.51, "screened hybrid": -2.59, "r²SCAN+rVV10": -2.57, "rev-vdW-DF2": -2.96, "r²SCAN+rVV10 with spin–orbit coupling": -2.57}, "above_the_valence_band_eV": {"HSE06": 3.08, "screened hybrid": 3.55, "r²SCAN+rVV10": 2.77, "rev-vdW-DF2": 2.19, "r²SCAN+rVV10 with spin–orbit coupling": 2.77}, "below_the_conduction_band_eV": {"HSE06": -0.62, "screened hybrid": -0.09, "r²SCAN+rVV10": -0.79, "rev-vdW-DF2": -0.54, "r²SCAN+rVV10 with spin–orbit coupling": -0.81}, "notes_on_the_results": {"caution": ["In HSE06 and the screened hybrid the perfect sheet's own level for trapped electrons is deeper than this one or within 0.2 eV of it, so in this step the defect holds them little better, if at all. At the charge -2, r²SCAN+rVV10 has another shape or spin than HSE06, and rev-vdW-DF2 starts from that."]}}], "agreement_of_the_methods": "HSE06, r²SCAN+rVV10 and rev-vdW-DF2 agree on the sign of the formation energy from the elements, and span 0.28 eV, or 8% of the largest. HSE06, screened hybrid, r²SCAN+rVV10 and rev-vdW-DF2 agree on its charge at mid-gap, though a level lies close to there. From the vacuum, the 4 functionals' (+2/+1) levels span 0.26 eV, or 11% of HSE06's gap. From the vacuum, the 4 functionals' (+1/0) levels span 0.40 eV, or 16% of HSE06's gap. From the vacuum, the 4 functionals' (0/-1) levels span 0.12 eV, or 5% of HSE06's gap. From the vacuum, the 4 functionals' (-1/-2) levels span 0.45 eV, or 18% of HSE06's gap.", "states": [{"charge": 2, "method": "HSE06", "net_spin_μB": 1, "structure": "One B lies 1.07 Å inwards and 0.89 Å sideways from a site of S, with 1 S at 1.87 Å and 3 Ge at 1.96, 2.07 and 2.19 Å. Around a taken site of S, Ge–Ge has closed from 3.91 to 3.44 Å. Of the host's atoms, these have drawn apart: Ge–S from 2.41 to 3.31 Å. The sheet bends by 0.3 Å across the cell.", "largest_moments_μB": ["Ge 0.48", "Ge 0.08", "S 0.08", "S 0.08", "B 0.07"], "Bader_charges_e": ["B +0.10"], "one_electron_levels_in_the_gap_eV": {"HSE06": ["1.63: up, empty, 67% on Ge, 26% on S, 7% on B", "1.97: up, empty, 67% on Ge, 31% on S", "1.24: down, empty, 60% on Ge, 32% on S, 8% on B", "1.77: down, empty, 66% on Ge, 29% on S, 6% on B", "1.98: down, empty, 68% on Ge, 31% on S"], "r²SCAN+rVV10 with spin–orbit coupling": ["0.68: empty", "1.02: empty", "1.23: empty", "1.47 (×2): empty"]}, "charge_correction_eV": 2.57, "nearest_atoms": ["B 0.09 0.44 -0.25", "S 1.26 1.60 -1.12", "Ge 0.02 -1.42 -0.88", "Ge -1.70 1.34 0.24", "Ge 1.60 1.02 1.23", "S -2.02 2.39 -1.76", "S -3.44 -0.10 0.68", "S -1.75 -2.74 -0.90", "Ge 0.00 3.69 -1.62", "S 3.48 -0.38 0.86", "Ge 1.73 -3.54 1.31", "Ge -1.81 -3.63 1.47", "S 1.75 -2.76 -1.14"], "next_states_found": [{"higher_by_eV": {"HSE06": 0.09}, "net_spin_μB": 1, "structure": "One Ge lies 1.28 Å inwards and 0.47 Å sideways from a site of Ge, with 1 B at 2.07 Å and 2 S at 2.27 and 2.29 Å. One S lies 0.54 Å outwards and 1.02 Å sideways from a site of S, with 1 B at 1.86 Å and 2 Ge at 2.44 and 2.56 Å. From it, that site's other neighbours are 1 Ge at 3.25 Å. One Ge lies 1.13 Å inwards and 0.19 Å sideways from a site of Ge, with 1 B at 2.02 Å and 2 S at 2.20 Å. One B lies 1.01 Å inwards and 0.91 Å sideways from a site of S, with 1 S at 1.86 Å and 3 Ge at 2.02 and 2.08 (×2) Å. Around a taken site of S, Ge–Ge has closed from 3.54 to 3.08 Å. Of the host's atoms, these have drawn together: Ge–Ge from 3.91 to 2.65 Å. The sheet bends by 0.6 Å across the cell."}]}, {"charge": 1, "method": "HSE06", "net_spin_μB": 0, "structure": "One Ge lies 0.56 Å inwards and 1.19 Å sideways from a site of S, with 1 B at 2.11 Å and 2 S at 2.38 and 2.42 Å. From it, that site's other neighbours are 1 Ge at 3.50 Å. One S lies 0.47 Å outwards and 1.10 Å sideways from a site of S, with 1 B at 1.86 Å and 2 Ge at 2.44 and 2.53 Å. From it, that site's other neighbours are 1 Ge at 3.26 Å. One Ge lies 1.04 Å inwards and 0.16 Å sideways from a site of Ge, with 1 B at 2.01 Å and 2 S at 2.21 Å. One B lies 0.93 Å inwards and 0.87 Å sideways from a site of S, with 1 S at 1.86 Å and 3 Ge at 2.01, 2.09 and 2.11 Å. A site of Ge is empty, and around it S–S is 3.48 Å, against 3.54 Å in the perfect sheet. Of the host's atoms, these have drawn together: Ge–Ge from 3.91 to 2.65 Å. The sheet bends by 0.6 Å across the cell.", "Bader_charges_e": ["Ge +0.65", "S -0.94", "Ge +0.99", "B +0.11"], "one_electron_levels_in_the_gap_eV": {"HSE06": ["1.38: empty, 63% on Ge, 31% on S, 6% on B", "2.40: empty, 62% on Ge, 33% on S, 5% on B"], "r²SCAN+rVV10 with spin–orbit coupling": ["0.71 (×2): empty", "1.84 (×2): empty"]}, "charge_correction_eV": 0.66, "nearest_atoms": ["Ge -0.14 -1.81 0.53", "S 0.87 0.84 -1.60", "Ge -1.84 1.01 -0.03", "B 0.01 0.21 -0.07", "Ge 1.73 1.15 0.67", "S -3.56 -0.06 0.83", "Ge 2.94 3.15 -0.59", "S -2.19 2.07 -1.95", "Ge 0.07 3.23 -1.91", "S 1.55 -2.96 -0.68", "S -1.93 -2.92 -0.66", "Ge 1.64 -3.80 1.61", "Ge -2.02 -3.79 1.61", "S -0.19 3.80 0.40", "Ge -3.67 -1.48 -1.32", "S 4.91 1.86 -0.76", "Ge 3.35 -1.46 -1.17", "S 3.29 -0.54 1.09", "S -3.76 3.99 0.58", "S -0.20 -5.33 1.26", "Ge -5.58 1.46 1.00"], "next_states_found": [{"higher_by_eV": {"HSE06": 0.16}, "net_spin_μB": 0, "structure": "One B lies 0.95 Å inwards and 0.88 Å sideways from a site of S, with 1 S at 1.91 Å and 3 Ge at 2.01, 2.11 and 2.25 Å. Around a taken site of S, Ge–Ge has closed from 3.91 to 3.37 Å. The sheet bends by 0.6 Å across the cell."}, {"higher_by_eV": {"HSE06": 0.19}, "net_spin_μB": 2, "structure": "One Ge lies 1.42 Å inwards and 0.45 Å sideways from a site of Ge, with 1 B at 2.05 Å and 2 S at 2.29 Å. One S lies 0.38 Å outwards and 1.16 Å sideways from a site of S, with 1 B at 1.87 Å and 2 Ge at 2.44 and 2.53 Å. From it, that site's other neighbours are 1 Ge at 3.31 Å. One B lies 0.78 Å inwards and 0.90 Å sideways from a site of S, with 1 S at 1.87 Å and 3 Ge at 2.05 and 2.09 (×2) Å. Of the host's atoms, these have drawn together: Ge–Ge from 3.91 to 2.66 Å. The sheet bends by 0.5 Å across the cell."}]}, {"charge": 0, "method": "HSE06", "net_spin_μB": 1, "structure": "One Ge lies 0.51 Å inwards and 1.20 Å sideways from a site of S, with 1 B at 2.08 Å, 2 S at 2.39 and 2.41 Å and 2 Ge at 2.83 and 2.85 Å. From it, that site's other neighbours are 2 Ge at 3.45 and 3.50 Å. One S lies 0.36 Å outwards and 1.21 Å sideways from a site of S, with 1 B at 1.86 Å and 2 Ge at 2.43 and 2.51 Å. From it, that site's other neighbours are 1 Ge at 3.30 Å. One B lies 0.77 Å inwards and 0.84 Å sideways from a site of S, with 1 S at 1.86 Å and 3 Ge at 2.08 and 2.10 (×2) Å. A site of Ge is empty, and around it S–S is 3.45 Å, against 3.54 Å in the perfect sheet. Of the host's atoms, these have drawn together: Ge–Ge from 3.91 to 2.64 Å. The sheet bends by 0.5 Å across the cell.", "largest_moments_μB": ["Ge 0.46", "B 0.10", "S 0.08"], "Bader_charges_e": ["Ge +0.60", "S -0.96", "B +0.11"], "one_electron_levels_in_the_gap_eV": {"HSE06": ["0.31: up, filled, 56% on Ge, 33% on S, 11% on B", "0.13: down, filled, 52% on Ge, 40% on S, 7% on B", "1.46: down, empty, 58% on Ge, 31% on S, 11% on B"], "r²SCAN+rVV10 with spin–orbit coupling": ["0.08: filled", "0.24: filled", "0.94: empty", "1.94: empty"]}, "nearest_atoms": ["Ge -0.43 -1.64 0.52", "S 0.47 0.98 -1.52", "B -0.34 0.38 0.05", "Ge 1.44 1.32 0.69", "Ge 2.69 3.25 -0.60", "Ge -2.15 1.35 0.47", "Ge -0.42 3.30 -1.85", "S -2.17 -2.74 -0.72", "S 1.28 -2.78 -0.71", "Ge 1.33 -3.60 1.57", "Ge -2.26 -3.56 1.54", "S -0.45 4.00 0.48", "S -2.53 2.15 -1.67", "S 4.69 1.96 -0.73", "S -3.91 -0.14 0.86", "Ge -3.94 -1.24 -1.30", "Ge 3.08 -1.27 -1.17", "S 3.02 -0.40 1.08", "S -0.48 -5.15 1.23"]}, {"charge": -1, "method": "HSE06", "net_spin_μB": 0, "structure": "One Ge lies 0.57 Å inwards and 1.19 Å sideways from a site of S, with 1 B at 2.05 Å, 2 S at 2.40 Å and 2 Ge at 2.77 and 2.80 Å. From it, that site's other neighbours are 2 Ge at 3.45 and 3.54 Å. One S lies 0.36 Å outwards and 1.26 Å sideways from a site of S, with 1 B at 1.88 Å and 2 Ge at 2.41 and 2.48 Å. From it, that site's other neighbours are 1 Ge at 3.28 Å. One B lies 0.76 Å inwards and 0.84 Å sideways from a site of S, with 1 S at 1.88 Å and 3 Ge at 2.05, 2.13 and 2.16 Å. A site of Ge is empty, and around it S–S is 3.43 Å, against 3.54 Å in the perfect sheet. Of the host's atoms, these have drawn together: Ge–Ge from 3.91 to 2.64 Å. The sheet bends by 0.3 Å across the cell.", "Bader_charges_e": ["Ge +0.54", "S -0.99", "B +0.05"], "one_electron_levels_in_the_gap_eV": {"HSE06": ["0.14: filled, 48% on Ge, 46% on S, 6% on B", "0.55: filled, 56% on Ge, 30% on S, 14% on B"], "r²SCAN+rVV10 with spin–orbit coupling": ["0.12 (×2): filled", "0.50 (×2): filled"]}, "charge_correction_eV": 0.64, "nearest_atoms": ["Ge -0.40 -1.64 0.52", "S 0.43 0.98 -1.39", "B -0.41 0.39 0.19", "Ge 1.44 1.27 0.79", "Ge 2.71 3.18 -0.52", "Ge -2.13 1.41 0.98", "S -2.12 -2.74 -0.75", "Ge -0.52 3.24 -1.71", "S 1.31 -2.79 -0.71", "Ge -2.18 -3.51 1.52", "Ge 1.32 -3.58 1.57", "S -2.53 2.07 -1.31", "S -0.40 4.03 0.62", "S -3.90 -0.36 0.98", "S 4.74 1.91 -0.63", "Ge -3.92 -1.22 -1.21", "Ge 3.11 -1.28 -1.13", "S 3.06 -0.47 1.13", "S -0.45 -5.16 1.22"]}, {"charge": -2, "method": "HSE06", "net_spin_μB": 1, "structure": "One Ge lies 1.54 Å inwards and 0.39 Å sideways from a site of Ge, with 1 B at 2.04 Å, 2 S at 2.38 and 2.43 Å and 1 Ge at 2.63 Å. One S lies 0.59 Å outwards and 1.22 Å sideways from a site of S, with 1 B at 1.88 Å and 1 Ge at 2.34 Å. From it, that site's other neighbours are 1 Ge at 2.97 Å. One Ge lies 0.70 Å inwards and 0.71 Å sideways from a site of Ge, with 2 S at 2.43 and 2.47 Å and 1 Ge at 2.64 Å. One B lies 0.92 Å inwards and 0.94 Å sideways from a site of S, with 1 S at 1.88 Å and 3 Ge at 2.04, 2.15 and 2.18 Å. Of the host's atoms, these have drawn apart: Ge–S from 2.41 to 2.89 Å. The sheet bends by 0.5 Å across the cell.", "largest_moments_μB": ["Ge 0.50", "S 0.14", "Ge 0.11", "B 0.07"], "Bader_charges_e": ["Ge +0.49", "S -1.01", "Ge +0.59", "B +0.06"], "one_electron_levels_in_the_gap_eV": {"HSE06": ["0.20: up, filled, 51% on Ge, 45% on S", "0.35: up, filled, 56% on Ge, 35% on S, 8% on B", "0.71: up, filled, 55% on Ge, 30% on S, 15% on B", "1.15: up, filled, 64% on Ge, 29% on S, 7% on B", "0.25: down, filled, 51% on Ge, 45% on S", "0.50: down, filled, 57% on Ge, 33% on S, 9% on B", "0.74: down, filled, 55% on Ge, 30% on S, 15% on B", "2.41: down, empty, 67% on Ge, 28% on S, 5% on B"], "r²SCAN+rVV10 with spin–orbit coupling": ["0.45: filled", "0.50 (×2): filled", "0.59: filled", "1.17: filled", "1.84: empty"]}, "charge_correction_eV": 2.63, "nearest_atoms": ["Ge -0.78 -2.00 0.28", "S 0.01 0.60 -1.70", "Ge 2.23 2.48 -0.55", "B -0.63 0.01 -0.03", "Ge 1.04 0.79 1.08", "Ge -2.40 0.93 0.84", "S -2.50 -3.20 -0.95", "Ge -0.98 2.70 -1.98", "S 0.97 -3.25 -0.74", "S 4.35 1.30 -0.57", "S 2.66 3.93 1.40", "Ge -2.42 -3.72 1.39", "Ge 0.97 -4.02 1.52", "S -0.80 3.53 0.43", "S -2.98 1.58 -1.41", "S -4.24 -0.87 0.87", "Ge 6.04 2.93 -1.04", "Ge -4.34 -1.72 -1.32", "S 0.94 6.08 -1.07", "S 4.43 6.06 -0.93", "S 2.67 -1.00 1.31", "Ge 2.73 -1.63 -0.99", "Ge 0.71 5.26 1.21", "S -0.84 -5.54 1.18", "Ge 4.49 0.52 1.66"], "next_states_found": [{"higher_by_eV": {"HSE06": 0.17}, "net_spin_μB": 1, "structure": "One Ge lies 0.16 Å inwards and 1.13 Å sideways from a site of Ge, with 1 B at 2.19 Å and 2 S at 2.38 and 2.57 Å. From it, that site's other neighbours are 1 S at 3.62 Å. One B lies 0.25 Å inwards and 0.27 Å sideways from a site of S, with 4 Ge at 2.08, 2.14 and 2.19 (×2) Å. Those two sites are 3.54 Å apart. The sheet bends by 0.3 Å across the cell."}]}], "lowest_neutral_shapes_of_the_search": [{"method": "r²SCAN+rVV10, roughly, in the small cell", "above_the_lowest_eV": 0.0, "net_spin_μB": 1, "structure": "One Ge lies 0.54 Å inwards and 1.19 Å sideways from a site of S, with 1 B at 2.06 Å, 2 S at 2.40 Å and 2 Ge at 2.78 and 2.80 Å. From it, that site's other neighbours are 2 Ge at 3.46 and 3.50 Å. One S lies 0.34 Å outwards and 1.19 Å sideways from a site of S, with 1 B at 1.85 Å and 2 Ge at 2.43 and 2.55 Å. From it, that site's other neighbours are 1 Ge at 3.26 Å. One B lies 0.77 Å inwards and 0.85 Å sideways from a site of S, with 1 S at 1.85 Å and 3 Ge at 2.06, 2.10 and 2.12 Å. A site of Ge is empty, and around it S–S is 3.46 Å, against 3.53 Å in the perfect sheet. Of the host's atoms, these have drawn together: Ge–Ge from 3.90 to 2.63 Å. The sheet bends by 0.4 Å across the cell."}, {"method": "r²SCAN+rVV10, roughly, in the small cell", "above_the_lowest_eV": 0.45, "net_spin_μB": 1, "structure": "One B lies 0.81 Å inwards and 0.74 Å sideways from a site of S, with 1 S at 1.98 Å and 3 Ge at 2.09, 2.13 and 2.15 Å. The sheet bends by 0.2 Å across the cell."}, {"method": "r²SCAN+rVV10, roughly, in the small cell", "above_the_lowest_eV": 0.55, "net_spin_μB": 1, "structure": "One B lies 0.35 Å inwards and 0.40 Å sideways from a site of S, with 3 Ge at 2.04, 2.08 and 2.10 Å."}, {"method": "r²SCAN+rVV10, roughly, in the small cell", "above_the_lowest_eV": 1.07, "net_spin_μB": 3, "structure": "One B lies 0.21 Å inwards and 0.07 Å sideways from a site of S, with 3 Ge at 2.06 (×2) and 2.15 Å."}], "the_same_neutral_atoms_as_another_defect": {"lower_by_eV": {"HSE06": 0.4, "r²SCAN+rVV10": 0.52}, "method": "HSE06", "net_spin_μB": 1, "structure": "One Ge lies 0.13 Å inwards and 0.17 Å sideways from a site of S, with 1 B at 2.05 Å and 2 Ge at 2.53 and 2.56 Å. One B lies 0.89 Å inwards and 0.70 Å sideways from a site of Ge, with 2 S at 1.82 and 1.84 Å and 1 Ge at 2.05 Å. Those two sites are 2.40 Å apart. The sheet bends by 0.4 Å across the cell."}, "run_times": ["r²SCAN+rVV10 single point in our DFT code (48 atoms): 17 s on 4 vCPUs (AMD EPYC).", "r²SCAN+rVV10 rough relaxations of the search, up to eight in turn, in our DFT code, 18 runs (48 atoms): 82 to 1,564 s each on 4 vCPUs (AMD EPYC 9755).", "relaxations with a learned potential, and not DFT (48 atoms): 11 s on one shared H100.", "r²SCAN+rVV10 single point in our DFT code, 7 runs (100 atoms): 32 to 166 s each on 16 vCPUs (AMD EPYC, AMD EPYC 9755, Intel Xeon).", "r²SCAN+rVV10 relaxation in our DFT code, 13 runs (100 atoms): 154 to 590 s each on 16 vCPUs (AMD EPYC 9755).", "HSE06 single point in our DFT code (100 atoms): 12 s on one H200.", "HSE06 relaxation in our DFT code, 20 runs (100 atoms): 14 to 38 s each on one H100.", "r²SCAN+rVV10 search for a lower electronic state in our DFT code, 8 runs (100 atoms): 205 to 470 s each on 16 vCPUs (AMD EPYC 9755, Intel Xeon 6975P-C).", "HSE06 search for a lower electronic state in our DFT code, 7 runs (100 atoms): 26 to 31 s each on one H100.", "screened hybrid single point in our DFT code (100 atoms): 23 s on one H200.", "screened hybrid single point with a search for a lower electronic state in our DFT code, 5 runs (100 atoms): 37 to 82 s each on one H100.", "rev-vdW-DF2 single point in our DFT code (100 atoms): 49 s on 16 vCPUs (Intel Xeon).", "rev-vdW-DF2 relaxation with a search for a lower electronic state in our DFT code, 5 runs (100 atoms): 170 to 452 s each on 16 vCPUs (AMD EPYC 9755).", "r²SCAN+rVV10 spin–orbit single point in our DFT code (100 atoms): 9 s on one H200.", "r²SCAN+rVV10 spin–orbit single point with a search for a lower electronic state in our DFT code, 5 runs (100 atoms): 11 to 31 s each on one H100."]}